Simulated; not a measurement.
{"property": "how strain changes a hop's barrier", "host": "bixbyite In2O3", "formula": "In2O3", "defect": "an interstitial Cu", "symbol": "Cu_i", "method": "Plane-wave PAW DFT, in a supercell of 160 sites with one k-point away from Γ, Gaussian smearing of 0.01 eV and no symmetry, at 0 K and without vibrations, dispersion or spin–orbit coupling. The starts are the lowest form and the highest saddle of the lowest path for long-range travel that a search with elastic bands had found in r²SCAN, without strain and with an older build. r²SCAN relaxed the atoms to 0.005 eV/Å without strain, and to 0.01 at each strain of the series. The saddle, to twice those forces, came from a minimum-mode search that tested its curvature and order once but not its ends, and was mostly followed by relaxations across that mode and our own Newton steps along it. HSE06 and PBEsol each moved the atoms again, without strain. Each method has its own lattice and elastic constants, and its cutoff's middle is 570 eV in r²SCAN, 510 eV in HSE06 and 510 eV in PBEsol. Each relaxed cell was searched for lower electronic states, with an open shell's net spin held. A strained one starts from the unstrained structure and magnetic order, so another form may come lower under strain. Dipoles come from the stress less the perfect supercell's, averaged over the defect's own symmetry. Charged formation energies have Kumagai and Oba's correction, with r²SCAN's static permittivity and its slope in the strain. Their dipoles take the band edge's own slope, in place of the program's estimated offset. A barrier is a plain difference of energies.", "known_error": "This kind missed its check against measurements. The main methods missed five measured migration volumes, all small, by 93% of their mean size on average. Only one was in a host with a gap, germanium, where r²SCAN has the right sign but over twice the size. No saddle's anisotropy was checked. A migration volume can depend on the supercell's size, mostly in oxides and Ge. In r²SCAN a larger supercell changed 13 of 77 migration volumes by over 10% and 0.5 Å³, with a median of 19% among those. Ten of them were among the 32 in oxides, and two among the five in Ge.", "definitions": "Strain and stress are positive in tension. The conventional cell's a lies along x and its b in the plane of x and y, and tensors are listed as xx, yy, zz, yz, xz and xy. The elastic dipole is minus the formation energy's slope in the strain, with the atoms' chemical potentials fixed. The relaxation volume is that energy's slope in the pressure, where 1 Å³ is 6.24 meV/GPa. It's the crystal's change of volume at a fixed number of sites. An atom's listed neighbours are only its nearest, and may leave out bonds that are over about a tenth longer. A charged defect's values depend on where its electrons go, and have the Fermi level tied to the valence band's top unless they name the conduction band. Where a strain splits either edge, dipoles and slopes take its mean. The barrier is the saddle's energy over the lowest form's, which needn't lie beside it, and leaves out the defect's formation. The migration dipole is the saddle's less the mean over the lowest form's orientations, and a positive migration volume means that pressure raises the barrier. Under biaxial strain the crystal is a film on the named plane with a free face, and under uniaxial stress a bar along the named direction with free sides, both by linear elasticity. Slopes are for the printed orientation under each equivalent plane or direction. The series takes at each sign the one that lowers the energy most, as if the defect could turn, and does so for the form and the saddle separately, so it gives the easiest copy of this hop, which needn't be enough for long-range travel. The barrier's slopes hold only while a strain splits the lowest form's orientations by less than kT.", "notes": ["Another saddle on the path lay within 0.15 eV of this one, and could become the highest under strain.", "This charge needn't be the stable one at a given Fermi level.", "The series changes the barrier by more than the margin at which the search met another form. No such rival was strained, so at the larger strains this needn't be the barrier to travel.", "All the methods share a supercell and k-point that needn't have the host's symmetry. Where an unpaired electron has nearly equal orbitals to choose from, that can pick one or turn the dipole."], "host_crystal": {"space_group": "Ia-3", "a_b_c_Å": {"r²SCAN": [10.157, 10.157, 10.157], "HSE06": [10.139, 10.139, 10.139], "PBEsol": [10.161, 10.161, 10.161]}, "volume_per_atom_Å3": {"r²SCAN": 13.1, "HSE06": 13.03, "PBEsol": 13.11}, "bulk_modulus_GPa": {"r²SCAN": 169, "HSE06": 171, "PBEsol": 159}, "elastic_constants_in_r²SCAN_GPa": {"C11": 254, "C12": 127, "C44": 65}, "band_gap_eV": {"r²SCAN": 1.67, "HSE06": 2.64, "PBEsol": 1.04}, "gap_under_pressure_meV_per_GPa": {"r²SCAN": 33.7, "HSE06": 37.1, "PBEsol": 33.1}}, "lowest_form": {"charge": 2, "net_spin_μB": 1, "structure_in_r²SCAN": {"point_group_within_0.04_Å": "1", "in_words": "One Cu lies between the sites, with 4 O at 2.01 to 2.18 Å, 1 O at 2.40 Å and 4 In at 2.56 to 2.70 Å. The host's other largest moves are In by 0.44 Å and O by 0.32 Å. The largest moments, in μB, are 0.57 on Cu, 0.10 on O, 0.10 on O and 0.10 on O.", "nearest_atoms_Å": ["Cu 0.00 0.00 0.00", "O 0.15 0.13 2.00", "O -0.15 0.12 -2.03", "O -2.03 0.16 -0.05", "O 0.25 -2.16 -0.02", "O 2.39 -0.21 -0.04", "In -1.40 -1.47 1.56", "In -1.25 1.87 -1.30", "In 1.53 -1.35 -1.66", "In 1.81 1.46 1.36"]}, "Bader_charges_and_volumes_in_r²SCAN": "Cu +1.03 e and 9.2 Å³; the perfect host's In +1.96 e and 12.3 Å³; the perfect host's O -1.30 e and 13.6 Å³", "elastic_dipole_eV": {"r²SCAN": [8.5, 13.0, 5.3, -1.0, -2.6, 0.4], "HSE06": [6.9, 13.4, 5.6, -0.5, -2.7, 0.9], "PBEsol": [8.8, 12.5, 5.0, -1.2, -2.5, 0.1]}, "relaxation_volume_Å3": {"r²SCAN": 8.5, "HSE06": 8.1, "PBEsol": 8.8}, "relaxation_volume_with_the_Fermi_level_at_the_conduction_band_Å3": {"r²SCAN": 19.3, "HSE06": 20.0, "PBEsol": 19.5}}, "saddle": {"charge": 2, "net_spin_μB": 1, "structure_in_r²SCAN": {"point_group_within_0.04_Å": "1", "in_words": "One Cu lies between the sites, with 2 O at 1.88 to 1.89 Å, 3 O at 2.12 to 2.22 Å and 3 In at 2.52 to 2.62 Å. The largest moments, in μB, are 0.56 on Cu and 0.13 on O.", "nearest_atoms_Å": ["Cu 0.00 0.00 0.00", "O -0.97 -0.86 1.36", "O 1.12 0.98 1.16", "O -1.03 1.53 -1.04", "O 1.35 -1.28 -1.03", "O -1.31 -1.15 -1.38", "In 0.22 0.19 -2.50", "In -2.61 0.10 -0.12", "In -0.16 -2.62 -0.12"]}, "Bader_charges_and_volumes_in_r²SCAN": "Cu +1.00 e and 8.8 Å³", "elastic_dipole_eV": {"r²SCAN": [13.6, 13.7, 15.1, -1.2, -1.5, 0.1], "HSE06": [13.7, 13.8, 15.2, -1.0, -1.4, 0.3], "PBEsol": [12.9, 13.0, 14.5, -1.0, -1.4, 0.1]}, "relaxation_volume_Å3": {"r²SCAN": 13.4, "HSE06": 13.3, "PBEsol": 13.5}, "relaxation_volume_with_the_Fermi_level_at_the_conduction_band_Å3": {"r²SCAN": 24.2, "HSE06": 25.2, "PBEsol": 24.1}}, "hop": {"largest_moves_between_its_ends": "Cu by (-0.6, 0.7, 0.0) Å", "barrier_eV": {"r²SCAN": 0.3, "HSE06": 0.27, "PBEsol": 0.25}, "migration_dipole_eV": {"r²SCAN": [4.6, 4.8, 6.2, -1.2, -1.5, 0.1], "HSE06": [5.0, 5.1, 6.5, -1.0, -1.4, 0.3], "PBEsol": [4.0, 4.1, 5.7, -1.0, -1.4, 0.1]}, "migration_volume_Å3": {"r²SCAN": 4.9, "HSE06": 5.2, "PBEsol": 4.7}, "slopes_of_the_barrier": {"meV_per_%_of_biaxial_strain": {"(0 0 1)": {"r²SCAN": -32, "HSE06": -38, "PBEsol": -25}, "(0 1 0)": {"r²SCAN": -60, "HSE06": -65, "PBEsol": -56}, "(1 0 0)": {"r²SCAN": -63, "HSE06": -68, "PBEsol": -58}}, "meV_per_%_of_strain_under_uniaxial_stress": {"[1 1 0]": {"r²SCAN": -13, "HSE06": -17, "PBEsol": -9}, "[1 -1 0]": {"r²SCAN": -9, "HSE06": -9, "PBEsol": -7}, "[1 0 -1]": {"r²SCAN": -40, "HSE06": -41, "PBEsol": -37}, "[1 0 1]": {"r²SCAN": -1, "HSE06": -3, "PBEsol": 0}, "[0 1 -1]": {"r²SCAN": -37, "HSE06": -36, "PBEsol": -33}, "[0 1 1]": {"r²SCAN": -6, "HSE06": -10, "PBEsol": -6}}}, "classical_rates_with_an_assumed_prefactor_of_1e13_per_s": {"at_400_°C": {"log10_of_hops_per_s": {"r²SCAN": 10.7, "HSE06": 11.0, "PBEsol": 11.1}, "factor_at_1_GPa_of_pressure": {"r²SCAN": 0.59, "HSE06": 0.57, "PBEsol": 0.61}, "range_of_the_methods_in_decades": 0.4}}}, "agreement_of_the_methods": "Each of the defect's volumes and slopes has 3 methods. Of the 13 that aren't close to zero, they agree on every sign, and their range is a median 11% of the largest size.", "series_in_r²SCAN": {"hydrostatic_pressure": {"volume_change_%": [-1.5, 0.0, 1.5], "pressure_GPa": [2.63, 0.0, -2.44], "lowest_form": {"mean_distance_from_Cu_to_its_4_nearest_O_Å": [2.073, 2.066, 2.061]}, "saddle": {"mean_distance_from_Cu_to_its_2_nearest_O_Å": [1.879, 1.885, 1.89]}, "barrier_eV": [0.385, 0.304, 0.23]}, "biaxial_strain_on_(0 0 1)_unless_another_is_named": {"strain_%": [-2.0, -1.0, 0.0, 1.0, 2.0], "stress_GPa": [-5.35, -2.6, 0.0, 2.47, 4.81], "volume_change_per_unit_strain": 1.0, "lowest_form": {"plane": ["(0 1 0)", "(0 1 0)", null, "(0 0 1)", "(0 0 1)"], "mean_distance_from_Cu_to_its_4_nearest_O_Å": [2.081, 2.087, 2.066, 2.048, 2.033]}, "saddle": {"plane": ["(0 0 1)", "(0 0 1)", null, "(1 0 0)", "(1 0 0)"], "mean_distance_from_Cu_to_its_2_nearest_O_Å": [1.868, 1.877, 1.885, 1.885, 1.885]}, "barrier_eV": [0.589, 0.443, 0.304, 0.328, 0.371]}, "uniaxial_stress_along_[1 1 0]_unless_another_is_named": {"strain_%": [-1.0, 0.0, 1.0], "stress_GPa": [-1.76, 0.0, 1.7], "volume_change_per_unit_strain": 0.34, "lowest_form": {"direction": ["[1 0 1]", null, "[1 1 0]"], "mean_distance_from_Cu_to_its_4_nearest_O_Å": [2.067, 2.066, 2.07]}, "saddle": {"direction": ["[1 0 1]", null, "[1 0 -1]"], "mean_distance_from_Cu_to_its_2_nearest_O_Å": [1.889, 1.885, 1.89]}, "barrier_eV": [0.371, 0.304, 0.292]}}, "run_times": ["r²SCAN relaxation and search for lower states of the perfect supercell, in the DFT code (160 atoms): 91 s on 16 vCPUs (AMD EPYC).", "r²SCAN relaxation and search for lower states, in the DFT code (161 atoms): 150 s on 16 vCPUs (AMD EPYC).", "r²SCAN relaxations and searches for lower states under strain of the perfect supercell, in the DFT code, 7 runs (160 atoms): 141 to 301 s each on 16 vCPUs (AMD EPYC).", "r²SCAN relaxations and searches for lower states under strain, in the DFT code (161 atoms): 961 s on 16 vCPUs (AMD EPYC).", "r²SCAN saddle search and search for lower states, in the DFT code (161 atoms): 925 s on 16 vCPUs (AMD EPYC).", "r²SCAN saddle searches and searches for lower states under strain, in the DFT code (161 atoms): 1,585 s on 16 vCPUs (AMD EPYC).", "HSE06 relaxation and search for lower states of the perfect supercell, in the DFT code (160 atoms): 33 s on one H200.", "HSE06 relaxation and search for lower states, in the DFT code (161 atoms): 67 s on one H200.", "HSE06 saddle search and search for lower states, in the DFT code (161 atoms): 35 s on one H200.", "PBEsol relaxation and search for lower states of the perfect supercell, in the DFT code (160 atoms): 94 s on 8 vCPUs (AMD EPYC).", "PBEsol relaxation and search for lower states, in the DFT code (161 atoms): 224 s on 8 vCPUs (AMD EPYC).", "PBEsol saddle search and search for lower states, in the DFT code (161 atoms): 172 s on 8 vCPUs (AMD EPYC)."]}